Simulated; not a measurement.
{"material": "SrHf₀.₂₅Ti₀.₇₅O₃/YScO₃ on SrTiO₃(001)", "family": "junctions of perovskite oxides", "design": {"substrate": "SrTiO3", "face": "001", "first": "SrHf0.25Ti0.75O3", "second": "YScO3"}, "junction": "SrHf₀.₂₅Ti₀.₇₅O₃/YScO₃ on SrTiO₃(001)", "structure": "perovskite", "substrate": "SrTiO₃", "face": "(001)", "method": {"program": "dft", "version": "0.2.0 for most permittivities and relaxations of superlattices", "settings": "PAW at 520 eV. Each layer is relaxed in r²SCAN as a strained bulk crystal. Its band edges are those of a dielectric-dependent hybrid, which is PBE0 with its share of exact exchange set once to the inverse of the layer's electronic permittivity in r²SCAN. r²SCAN adds the shifts from a finer k-mesh and from spin–orbit coupling. The potentials at the atoms of an r²SCAN superlattice line up the two layers, whose middles are held while the interfaces relax, and the barriers are the mean of its two interfaces'."}, "check_against_measurements": {"summary": "The barrier for holes was compared with five measured junctions (Schafranek et al., 2011; Treske et al., 2015; Baniecki et al., 2017; Kim et al., 2019; Hoffmann et al., 2026), which are too few for a verdict. Two of the five are photoemission values that their authors think 0.3 and 0.4 eV too small, and two more junctions were left out since laboratories disagree. Its mean error was 0.58 eV in a value, more than the measured values' mean size of 0.34 eV, and 0.43 eV in a change between two junctions, which beats predicting no change (0.73 eV) only through one of the five. Two barriers calculated as 1.1 eV were measured as 0.16 and 0.30 eV, and one calculated as −0.54 eV as 0.15 eV. HSE06, which hadn't been chosen beforehand, did better on the same five, with 0.37 eV in a value and 0.16 eV in a change. The barrier for electrons did worse than predicting no change, with a mean error of 1.2 eV on six junctions, whose values were derived from valence offsets and gaps, or from tunnelling fits that their authors call underestimates (Kim et al., 2017 and 2019; Cho et al., 2021). Alloys and the gaps are unchecked.", "properties": {"barrier for holes": {"bar": "missed, with too few cases, an error in a change of 0.43 eV, against a bar of 0.35 and 0.73 for predicting no change, and an error in a value of 0.58 eV, against a bar of 0.17", "least_change_taken_as_resolved": "0.75 eV"}}, "failed": {"barrier for electrons": "an error in a change of 0.83 eV, against a bar of 0.13 and 0.27 for predicting no change"}}, "warnings": "An alloy is one small ordered cell, the interfaces are undoped, and the atoms don't vibrate. Whether a layer could be grown, or would relax its strain, separate or take another structure, is untested. Each bulk layer keeps a centre of inversion, so a ferroelectric is calculated unpolarised. The superlattice's free planes can polarise. In five junctions with a titanate, barring their moves in the plane changed the r²SCAN line-up by up to 0.05 eV. Relaxed in the DFT code's r²SCAN, eleven alloys' lattice constants lay from 0.1% below to 0.8% above the interpolated ones, so an alloy's strains can be out by that much. Two B cations in equal amounts are in rock-salt order, whose gap may be far from a random alloy's. The layers share an AO plane at one interface and a BO₂ plane at the other, and the barriers are the mean of the two. Those planes leave no charge even where the cations' valences differ, so any electron gas is left out.", "definitions": "The barrier for electrons is the second layer's conduction edge less the first's, and that for holes is the first's valence edge less the second's. Of the four methods, the last is the result, and the only one that the check against measurements speaks of. The substrate only sets the lattice in the plane. Strain is positive under tension, against a lattice that in an alloy is interpolated linearly between calculated ones.", "barriers_from_the_first_layer_into_the_second_eV": {"r²SCAN": {"electrons": 2.756, "holes": -0.191}, "HSE06": {"electrons": 2.922, "holes": -0.168}, "dielectric-dependent hybrid": {"electrons": 3.043, "holes": 0.042}, "that hybrid with spin–orbit coupling": {"electrons": 3.044, "holes": 0.04}}, "calculated_alignment": "between straddling and staggered, as one barrier is under 0.1 eV", "layers": [{"material": "SrHf₀.₂₅Ti₀.₇₅O₃", "is_an_ordered_model_of_an_alloy": true, "strains_along_the_cell_vectors_in_the_plane_percent": [-1.15, -1.15], "principal_strains_in_the_plane_percent": [-1.15, -1.15], "strain_along_the_growth_percent": 1.33, "mean_bonds_A": {"Hf–O": 2.053, "Ti–O": 1.96}, "mean_B_O_B_angles_degrees": {"in the plane": 165.1, "across the plane": 180.0}, "electronic_permittivity_r2scan": 5.18, "share_of_exact_exchange": 0.193, "orbitals_of_the_edges_r2scan": {"valence": {"O 2p": 0.995}, "conduction": {"Ti 3d": 0.999}}, "gap_eV": {"r²SCAN": 2.449, "HSE06": 3.54, "dielectric-dependent hybrid": 3.759, "that hybrid with spin–orbit coupling": 3.752}, "structure_before_relaxing_A": {"symbols": ["O", "O", "O", "O", "O", "O", "O", "O", "O", "O", "O", "O", "Hf", "Ti", "Ti", "Ti", "Sr", "Sr", "Sr", "Sr"], "cell": [[5.524, 0.0, 0.0], [0.0, 5.524, 0.0], [0.0, 0.0, 7.956804]], "positions": [[1.2429, 1.5191, -0.198936], [4.0049, 1.2429, 0.198936], [1.5191, 4.2811, -0.198936], [4.2811, 4.0049, 0.198936], [0.276178, 0.0, 1.989201], [2.485822, 2.762, 1.989201], [1.2429, 1.5191, 4.177338], [4.0049, 1.2429, 3.779466], [1.5191, 4.2811, 4.177338], [4.2811, 4.0049, 3.779466], [-0.276178, 0.0, 5.967603], [3.038178, 2.762, 5.967603], [0.0, 0.0, 0.0], [2.762, 2.762, 0.0], [0.0, 0.0, 3.978402], [2.762, 2.762, 3.978402], [2.762, 0.0, 1.989201], [0.0, 2.762, 1.989201], [2.762, 0.0, 5.967603], [0.0, 2.762, 5.967603]]}, "structure_after_relaxing_A": {"symbols": ["O", "O", "O", "O", "O", "O", "O", "O", "O", "O", "O", "O", "Hf", "Ti", "Ti", "Ti", "Sr", "Sr", "Sr", "Sr"], "cell": [[5.524, 0.0, 0.0], [0.0, 5.524, 0.0], [4.4e-05, -7e-05, 8.006774]], "positions": [[1.147881, 1.696948, 8.006828], [3.82699, 1.147844, -2.5e-05], [1.697054, 4.376087, 8.006799], [4.376163, 3.826982, -5.4e-05], [-0.000108, -5.7e-05, 2.061648], [2.762072, 2.762059, 2.021932], [1.469952, 1.292551, 4.003292], [4.231425, 1.469884, 4.003414], [1.292619, 4.054046, 4.003359], [4.054092, 4.23138, 4.003482], [5.524152, -1.3e-05, 5.945126], [2.761972, 2.761871, 5.984842], [0.0, -0.0, 0.0], [2.762, 2.762, 0.0], [2.2e-05, -3.5e-05, 4.003387], [2.762022, 2.761965, 4.003387], [2.76201, -5.5e-05, 2.071142], [-1.9e-05, 2.76198, 2.071131], [2.762034, -1.4e-05, 5.935632], [6.3e-05, 2.76195, 5.935643]]}}, {"material": "YScO₃", "is_an_ordered_model_of_an_alloy": false, "strains_along_the_cell_vectors_in_the_plane_percent": [-0.9, -0.9], "principal_strains_in_the_plane_percent": [-0.9, -0.9], "strain_along_the_growth_percent": 1.2, "mean_bonds_A": {"Sc–O": 2.094}, "mean_B_O_B_angles_degrees": {"in the plane": 141.0, "across the plane": 137.8}, "electronic_permittivity_r2scan": 4.34, "share_of_exact_exchange": 0.23, "orbitals_of_the_edges_r2scan": {"valence": {"O 2p": 0.965, "Y 4p": 0.006, "Y 4d": 0.026}, "conduction": {"O 2p": 0.058, "Sc 3d": 0.841, "Y 4d": 0.101}}, "gap_eV": {"r²SCAN": 5.015, "HSE06": 6.294, "dielectric-dependent hybrid": 6.843, "that hybrid with spin–orbit coupling": 6.835}, "structure_before_relaxing_A": {"symbols": ["O", "O", "O", "O", "O", "O", "O", "O", "O", "O", "O", "O", "Sc", "Sc", "Sc", "Sc", "Y", "Y", "Y", "Y"], "cell": [[5.524, 0.0, 0.0], [0.0, 5.524, 0.0], [0.0, 0.0, 7.925734]], "positions": [[1.2429, 1.5191, -0.198139], [4.0049, 1.2429, 0.198139], [1.5191, 4.2811, -0.198139], [4.2811, 4.0049, 0.198139], [0.276206, 0.0, 1.981434], [2.485794, 2.762, 1.981434], [1.2429, 1.5191, 4.161006], [4.0049, 1.2429, 3.764728], [1.5191, 4.2811, 4.161006], [4.2811, 4.0049, 3.764728], [-0.276206, 0.0, 5.944301], [3.038206, 2.762, 5.944301], [0.0, 0.0, 0.0], [2.762, 2.762, 0.0], [0.0, 0.0, 3.962867], [2.762, 2.762, 3.962867], [2.762, 0.0, 1.981434], [0.0, 2.762, 1.981434], [2.762, 0.0, 5.944301], [0.0, 2.762, 5.944301]]}, "structure_after_relaxing_A": {"symbols": ["O", "O", "O", "O", "O", "O", "O", "O", "O", "O", "O", "O", "Sc", "Sc", "Sc", "Sc", "Y", "Y", "Y", "Y"], "cell": [[5.524, 0.0, 0.0], [0.0, 5.524, 0.0], [0.0, 0.0, 7.977825]], "positions": [[1.083969, 1.679674, 7.428888], [3.845969, 1.082326, 0.548937], [1.678031, 4.441674, 7.428888], [4.440031, 3.844326, 0.548937], [0.709903, 0.29932, 1.994456], [2.052097, 3.06132, 1.994456], [1.083969, 1.679674, 4.537849], [3.845969, 1.082326, 3.439976], [1.678031, 4.441674, 4.537849], [4.440031, 3.844326, 3.439976], [4.814097, -0.29932, 5.983369], [3.471903, 2.46268, 5.983369], [-0.0, 0.0, 0.0], [2.762, 2.762, 0.0], [0.0, -0.0, 3.988913], [2.762, 2.762, 3.988913], [2.865009, -0.308366, 1.994456], [-0.103009, 2.453634, 1.994456], [2.658991, 0.308366, 5.983369], [0.103009, 3.070366, 5.983369]]}}], "superlattice": {"thicknesses_A": {"SrHf₀.₂₅Ti₀.₇₅O₃": 22.0, "YScO₃": 25.9}, "atoms_held": [1, 3, 6, 8, 11, 14, 17, 20, 23, 26, 29, 31, 34, 36, 39, 42, 45, 48, 51, 53, 56, 59, 63, 66, 70, 73, 76, 79, 82, 85, 89, 92, 95, 98, 102, 105, 108, 111, 115, 118], "structure_before_relaxing_A": {"symbols": ["O", "O", "O", "O", "O", "O", "O", "O", "O", "O", "O", "O", "O", "O", "O", "O", "O", "O", "O", "O", "O", "O", "O", "O", "O", "O", "O", "O", "O", "O", "O", "O", "O", "Hf", "Hf", "Hf", "Ti", "Ti", "Ti", "Ti", "Ti", "Ti", "Ti", "Ti", "Sr", "Sr", "Sr", "Sr", "Sr", "Sr", "Sr", "Sr", "Sr", "Sr", "Sr", "O", "O", "O", "O", "O", "O", "O", "O", "O", "O", "O", "O", "O", "O", "O", "O", "O", "O", "O", "O", "O", "O", "O", "O", "O", "O", "O", "O", "O", "O", "O", "O", "O", "O", "O", "O", "O", "O", "O", "Sc", "Sc", "Sc", "Sc", "Sc", "Sc", "Sc", "Sc", "Sc", "Sc", "Sc", "Sc", "Sc", "Y", "Y", "Y", "Y", "Y", "Y", "Y", "Y", "Y", "Y", "Y", "Y", "Y"], "cell": [[5.524, 0.0, 0.0], [0.0, 5.524, 0.0], [0.000121, -0.000192, 47.94656]], "positions": [[1.147837, 1.697018, 5.4e-05], [1.147881, 1.696948, 8.006828], [1.147925, 1.696878, 16.013602], [3.827034, 1.147774, 8.006749], [3.827078, 1.147704, 16.013523], [1.69701, 4.376157, 2.5e-05], [1.697054, 4.376087, 8.006799], [1.697098, 4.376017, 16.013573], [4.376207, 3.826912, 8.00672], [4.376251, 3.826842, 16.013494], [5.523892, 5.523943, 2.061648], [5.523936, 5.523873, 10.068422], [5.52398, 5.523803, 18.075196], [2.762072, 2.762059, 2.021932], [2.762116, 2.761989, 10.028706], [2.76216, 2.761919, 18.03548], [1.469952, 1.292551, 4.003292], [1.469996, 1.292481, 12.010066], [1.47004, 1.292411, 20.01684], [4.231425, 1.469884, 4.003414], [4.231469, 1.469814, 12.010188], [4.231513, 1.469744, 20.016962], [1.292619, 4.054046, 4.003359], [1.292663, 4.053976, 12.010133], [1.292707, 4.053906, 20.016907], [4.054092, 4.23138, 4.003482], [4.054136, 4.23131, 12.010256], [4.05418, 4.23124, 20.01703], [0.000152, -1.3e-05, 5.945126], [0.000196, 5.523917, 13.9519], [2.761972, 2.761871, 5.984842], [2.762016, 2.761801, 13.991616], [2.76206, 2.761731, 21.99839], [0.0, -0.0, 0.0], [4.4e-05, 5.52393, 8.006774], [8.8e-05, 5.52386, 16.013548], [2.762044, 2.76193, 8.006774], [2.762088, 2.76186, 16.013548], [2.2e-05, 5.523965, 4.003387], [6.6e-05, 5.523895, 12.010161], [0.00011, 5.523825, 20.016935], [2.762022, 2.761965, 4.003387], [2.762066, 2.761895, 12.010161], [2.76211, 2.761825, 20.016935], [2.76201, 5.523945, 2.071142], [2.762054, 5.523875, 10.077916], [2.762098, 5.523805, 18.08469], [5.523981, 2.76198, 2.071131], [2.5e-05, 2.76191, 10.077905], [6.9e-05, 2.76184, 18.084679], [2.762034, -1.4e-05, 5.935632], [2.762078, 5.523916, 13.942406], [6.3e-05, 2.76195, 5.935643], [0.000107, 2.76188, 13.942417], [0.000151, 2.76181, 21.949191], [1.08409, 1.679481, 23.464148], [1.08409, 1.679481, 31.441973], [1.08409, 1.679481, 39.419798], [3.84609, 1.082133, 24.562022], [3.84609, 1.082133, 32.539847], [3.84609, 1.082133, 40.517672], [3.845969, 1.082326, 0.548937], [1.678152, 4.441481, 23.464148], [1.678152, 4.441482, 31.441973], [1.678152, 4.441482, 39.419798], [4.440152, 3.844134, 24.562022], [4.440152, 3.844134, 32.539847], [4.440152, 3.844134, 40.517672], [4.440031, 3.844326, 0.548937], [0.710024, 0.299128, 26.007541], [0.710024, 0.299128, 33.985366], [0.710024, 0.299127, 41.963191], [2.052218, 3.061127, 26.007541], [2.052218, 3.061127, 33.985366], [2.052218, 3.061127, 41.963191], [1.08409, 1.679481, 28.550934], [1.08409, 1.679481, 36.528759], [1.08409, 1.679481, 44.506584], [3.84609, 1.082133, 27.453061], [3.84609, 1.082133, 35.430886], [3.84609, 1.082133, 43.408711], [1.678152, 4.441482, 28.550934], [1.678152, 4.441482, 36.528759], [1.678152, 4.441481, 44.506584], [4.440152, 3.844134, 27.453061], [4.440152, 3.844134, 35.430886], [4.440152, 3.844134, 43.408711], [4.814218, 5.224488, 22.018629], [4.814218, 5.224488, 29.996454], [4.814218, 5.224488, 37.974279], [4.814218, 5.224487, 45.952104], [3.472024, 2.462488, 29.996454], [3.472024, 2.462488, 37.974279], [3.472024, 2.462488, 45.952104], [0.000121, 5.523808, 24.013085], [0.000121, 5.523808, 31.99091], [0.000121, 5.523808, 39.968735], [2.762121, 2.761808, 24.013085], [2.762121, 2.761807, 31.99091], [2.762121, 2.761808, 39.968735], [2.762, 2.762, -0.0], [0.000121, 5.523808, 28.001998], [0.000121, 5.523808, 35.979823], [0.000121, 5.523808, 43.957648], [2.762121, 2.761808, 28.001998], [2.762121, 2.761808, 35.979823], [2.762121, 2.761808, 43.957648], [2.86513, 5.215442, 26.007541], [2.86513, 5.215442, 33.985366], [2.86513, 5.215442, 41.963191], [5.421112, 2.453442, 26.007541], [5.421112, 2.453442, 33.985366], [5.421112, 2.453442, 41.963191], [2.659112, 0.308174, 22.018629], [2.659112, 0.308174, 29.996454], [2.659112, 0.308174, 37.974279], [2.659112, 0.308174, 45.952104], [0.10313, 3.070173, 29.996454], [0.10313, 3.070173, 37.974279], [0.10313, 3.070173, 45.952104]]}, "structure_after_relaxing_A": {"symbols": ["O", "O", "O", "O", "O", "O", "O", "O", "O", "O", "O", "O", "O", "O", "O", "O", "O", "O", "O", "O", "O", "O", "O", "O", "O", "O", "O", "O", "O", "O", "O", "O", "O", "Hf", "Hf", "Hf", "Ti", "Ti", "Ti", "Ti", "Ti", "Ti", "Ti", "Ti", "Sr", "Sr", "Sr", "Sr", "Sr", "Sr", "Sr", "Sr", "Sr", "Sr", "Sr", "O", "O", "O", "O", "O", "O", "O", "O", "O", "O", "O", "O", "O", "O", "O", "O", "O", "O", "O", "O", "O", "O", "O", "O", "O", "O", "O", "O", "O", "O", "O", "O", "O", "O", "O", "O", "O", "O", "O", "Sc", "Sc", "Sc", "Sc", "Sc", "Sc", "Sc", "Sc", "Sc", "Sc", "Sc", "Sc", "Sc", "Y", "Y", "Y", "Y", "Y", "Y", "Y", "Y", "Y", "Y", "Y", "Y", "Y"], "cell": [[5.524, 0.0, 0.0], [0.0, 5.524, 0.0], [0.000121, -0.000192, 47.94656]], "positions": [[1.096935, 1.609956, -0.53318], [1.147881, 1.696948, 8.006828], [1.152251, 1.683051, 15.949539], [3.827034, 1.147774, 8.006749], [3.852679, 1.178415, 16.094087], [1.639107, 4.393394, -0.532986], [1.697054, 4.376087, 8.006799], [1.686742, 4.368283, 15.93716], [4.376207, 3.826912, 8.00672], [4.344262, 3.84918, 16.071935], [5.72003, 5.56894, 2.036128], [5.523936, 5.523873, 10.068422], [5.716609, 5.509409, 18.093361], [2.57384, 2.80186, 2.086827], [2.762116, 2.761989, 10.028706], [2.559218, 2.802594, 18.048896], [1.429892, 1.323231, 4.106997], [1.469996, 1.292481, 12.010066], [1.265881, 1.468377, 20.263356], [4.175281, 1.406729, 3.946326], [4.231469, 1.469814, 12.010188], [4.012156, 1.23081, 19.787355], [1.321887, 4.095069, 4.10683], [1.292663, 4.053976, 12.010133], [1.611316, 4.339131, 20.349471], [4.115652, 4.175101, 3.947232], [4.054136, 4.23131, 12.010256], [4.309192, 3.983825, 19.811031], [-0.064582, 0.007357, 5.949329], [0.000196, 5.523917, 13.9519], [2.810661, 2.7675, 6.0039], [2.762016, 2.761801, 13.991616], [3.162294, 2.565327, 21.884807], [-0.085879, -0.001089, -0.042607], [4.4e-05, 5.52393, 8.006774], [0.002807, 5.508881, 16.030967], [2.762044, 2.76193, 8.006774], [2.726529, 2.759409, 16.01636], [0.012317, 5.496877, 4.013188], [6.6e-05, 5.523895, 12.010161], [-0.07988, 5.616924, 20.073512], [2.743976, 2.733418, 4.008516], [2.762066, 2.761895, 12.010161], [2.817671, 2.878207, 20.038465], [2.747985, 5.481763, 2.179615], [2.762054, 5.523875, 10.077916], [2.736528, 5.482972, 18.055991], [5.534793, 2.724714, 2.178547], [5.524025, 2.76191, 10.077905], [-0.008701, 2.702434, 18.035495], [2.771877, -0.011358, 5.95803], [2.762078, 5.523916, 13.942406], [-0.01449, 2.751483, 5.957625], [0.000107, 2.76188, 13.942417], [0.059392, 2.961244, 21.96824], [1.244548, 1.57287, 23.487144], [1.08409, 1.679481, 31.441973], [1.084627, 1.677326, 39.410686], [3.965645, 1.131167, 24.494596], [3.84609, 1.082133, 32.539847], [3.850125, 1.082103, 40.499217], [3.677884, 0.907073, 0.17876], [1.82306, 4.501939, 23.481621], [1.678152, 4.441482, 31.441973], [1.67673, 4.438024, 39.408082], [4.488947, 3.854609, 24.507991], [4.440152, 3.844134, 32.539847], [4.437383, 3.845767, 40.50265], [4.614793, 3.672773, 0.181062], [0.752433, 0.294481, 26.006546], [0.710024, 0.299128, 33.985366], [0.727934, 0.300191, 41.94063], [2.067625, 3.077125, 25.980219], [2.052218, 3.061127, 33.985366], [2.040858, 3.062767, 41.942108], [1.101642, 1.674341, 28.544361], [1.08409, 1.679481, 36.528759], [1.097408, 1.653928, 44.509885], [3.874687, 1.106389, 27.392476], [3.84609, 1.082133, 35.430886], [3.869782, 1.089432, 43.369623], [1.66297, 4.42232, 28.571951], [1.678152, 4.441482, 36.528759], [1.674454, 4.42416, 44.506274], [4.432669, 3.868668, 27.405426], [4.440152, 3.844134, 35.430886], [4.433268, 3.850225, 43.378756], [4.966919, 5.476382, 21.932767], [4.811039, 5.225165, 29.985523], [4.814218, 5.224488, 37.974279], [4.852128, 5.249522, 45.899974], [3.480153, 2.460805, 29.98187], [3.472024, 2.462488, 37.974279], [3.445508, 2.47764, 45.885893], [0.108884, 5.50459, 24.022028], [0.000121, 5.523808, 31.99091], [0.004882, 5.522314, 39.955572], [2.759631, 2.767437, 24.016348], [2.762121, 2.761807, 31.99091], [2.757956, 2.760179, 39.95934], [2.839432, 2.771484, -0.047289], [0.013246, 5.525945, 27.987537], [0.000121, 5.523808, 35.979823], [0.027226, 5.512938, 43.908837], [2.770769, 2.774592, 27.982953], [2.762121, 2.761808, 35.979823], [2.751402, 2.754614, 43.928044], [2.922526, 5.237712, 25.918724], [2.86513, 5.215442, 33.985366], [2.882739, 5.210676, 41.945062], [5.425049, 2.45215, 25.98526], [5.421112, 2.453442, 33.985366], [5.410501, 2.449644, 41.941911], [2.674832, 0.319281, 21.951744], [2.656097, 0.308261, 29.992824], [2.659112, 0.308174, 37.974279], [2.661403, 0.315619, 45.960347], [0.115766, 3.071641, 29.990548], [0.10313, 3.070173, 37.974279], [0.088822, 3.051054, 45.950417]]}}, "run_times": ["r²SCAN relaxation of a strained layer in the DFT code, 4 runs (20 atoms): 62 to 98 s each on 16 vCPUs (Intel Xeon).", "r²SCAN bands and permittivity of a strained layer in the DFT code, 2 runs (20 atoms): 51 to 150 s each on 16 vCPUs (AMD EPYC, Intel Xeon).", "r²SCAN, HSE06, dielectric-dependent hybrid and spin–orbit levels of a strained layer in the DFT code, 2 runs (20 atoms): 94 to 223 s each on 16 vCPUs (AMD EPYC, Intel Xeon).", "r²SCAN relaxation of the superlattice (120 atoms): 177 s on 16 vCPUs (AMD EPYC)."]}